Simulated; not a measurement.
{"series": "Permittivity and gap: rutile TiO₂ with 1 M for Ti and 1 P for Ti in 16 formula units, in the lowest arrangement found, stress-free", "what_changes": "M", "about": "These values are gathered from the members' own records, and the series may have further members that aren't given here. A pair of members is compared in the methods that have both. The methods disagree on it if two put it in opposite orders, each by more than any stated margin, and it's otherwise too close to tell if one is within that margin. Signs are counted likewise. A percentage is null where the mean size is within the margin. Agreement between methods doesn't show that they're right.", "quantities": [{"quantity": "1000 over the mean static permittivity", "methods_and_checks": ["DFT in VASP at 0 K, in small ordered cells, from structures that the learned potential PET-MAD proposed. Each functional has its own relaxations. A ferroelectric cell's permittivity is that of one frozen domain. So a dopant or strain that makes it more polar can lower it here, and yet raise it at room temperature, by bringing the Curie point nearer. No such permittivity has a check against measurements. Of the checks against measurements that bear on such cells, r²SCAN+rVV10 passed 1 and missed 3, as the members' records say. It missed the check of changes with doping and alloying. A doped cell is one arrangement in one shape of cell, either of which can decide the sign of a change. Undoped rutile TiO₂ is much too soft here. Its permittivity in r²SCAN+rVV10 is about 270 along a and 440 along c, against a measured 90 and 167 at room temperature, and 115 and 251 at 4 K (Samara and Peercy). So it probably turns polar too readily with strain or dopants. In PBEsol even the stress-free crystal distorts, by its vibration at (½, ½, ¼), which the real one doesn't."], "members": [{"member": "Al", "note": "By formal charges, its ions' shifts give a polarisation in µC/cm² of 15.9 in r²SCAN+rVV10, 14.9 in PBEsol and 15.9 in the LDA. Its own record lists a doubt.", "r²SCAN+rVV10": 7.6, "PBEsol": 6.4, "LDA": 9.5}, {"member": "Ga", "note": "By formal charges, its ions' shifts give a polarisation in µC/cm² of 14.6 in r²SCAN+rVV10, 13.4 in PBEsol and 15.6 in the LDA. Its own record lists a doubt.", "r²SCAN+rVV10": 6.9, "PBEsol": 6.9, "LDA": 8.1}, {"member": "In", "note": "By formal charges, its ions' shifts give a polarisation in µC/cm² of 12.7 in r²SCAN+rVV10, 15.4 in PBEsol and 8.7 in the LDA. Its own record lists a doubt.", "r²SCAN+rVV10": 4.8, "PBEsol": 6.4, "LDA": 6.7}, {"member": "La", "note": "By formal charges, its ions' shifts give a polarisation in µC/cm² of 34.5 in r²SCAN+rVV10, 36.8 in PBEsol and 32.1 in the LDA. Its own record lists a doubt.", "r²SCAN+rVV10": 12.6, "PBEsol": 12.7, "LDA": 12.4}, {"member": "Sc", "note": "By formal charges, its ions' shifts give a polarisation in µC/cm² of 3.1 in r²SCAN+rVV10, 6.9 in PBEsol and 0 in the LDA. Its own record lists a doubt.", "PBEsol": 4.1, "LDA": 3.4}, {"member": "Y", "note": "By formal charges, its ions' shifts give a polarisation in µC/cm² of 10.6 in r²SCAN+rVV10, 12.2 in PBEsol and 6.7 in the LDA. The rutile cell ends in another form in the LDA than in r²SCAN+rVV10 and PBEsol, so their values are for different structures, in which some distances differ by about 3.2 Å or more, even at one volume. Its own record lists a doubt.", "r²SCAN+rVV10": 6.5, "PBEsol": 4.9, "LDA": 4.2}]}, {"quantity": "the permittivity between fields of ±1 MV/cm along the most polarisable axis", "methods_and_checks": ["DFT in VASP at 0 K, in small ordered cells, from structures that the learned potential PET-MAD proposed. Each functional has its own relaxations. Of the checks against measurements that bear on such cells, r²SCAN+rVV10 passed none and missed 1, as the members' records say. A doped cell is one arrangement in one shape of cell, either of which can decide the sign of a change."], "members": [{"member": "Al", "note": "Its own record lists a doubt.", "r²SCAN+rVV10": 127.0, "PBEsol": 163.0, "LDA": 116.0}, {"member": "Ga", "note": "The field switches it in PBEsol. Its own record lists a doubt.", "r²SCAN+rVV10": 149.0, "PBEsol": 191.0, "LDA": 135.0}, {"member": "In", "note": "Its own record lists a doubt.", "r²SCAN+rVV10": 146.0, "PBEsol": 169.0, "LDA": 135.0}, {"member": "La", "note": "Its own record lists a doubt.", "r²SCAN+rVV10": 107.0, "PBEsol": 104.0, "LDA": 114.0}, {"member": "Sc", "note": "The field switches it in PBEsol. Its own record lists a doubt.", "r²SCAN+rVV10": 228.0, "PBEsol": 296.0, "LDA": 213.0}, {"member": "Y", "note": "The rutile cell ends in another form in the LDA than in r²SCAN+rVV10 and PBEsol, so their values are for different structures, in which some distances differ by about 3.2 Å or more, even at one volume. Its own record lists a doubt.", "r²SCAN+rVV10": 140.0, "PBEsol": 165.0, "LDA": 232.0}], "agreement": {"margin": 6.4, "all methods": {"on_each_member's_sign": {"agree": 6, "disagree": 0}, "on_each_pair's_order": {"agree": 8, "disagree": 2, "too_close_to_tell": 5}}, "PBEsol against r²SCAN+rVV10": {"on_each_member's_sign": {"agree": 6, "disagree": 0}, "on_each_pair's_order": {"agree": 11, "disagree": 0, "too_close_to_tell": 4}, "mean_difference": 31.8, "mean_absolute_difference_as_percent_of_the_mean_size": 22.0, "mean_absolute_difference_in_changes_between_members_as_percent_of_their_mean_size": 62.5}, "LDA against r²SCAN+rVV10": {"on_each_member's_sign": {"agree": 6, "disagree": 0}, "on_each_pair's_order": {"agree": 10, "disagree": 2, "too_close_to_tell": 3}, "mean_difference": 8.0, "mean_absolute_difference_as_percent_of_the_mean_size": 16.7, "mean_absolute_difference_in_changes_between_members_as_percent_of_their_mean_size": 88.3}}}, {"quantity": "the gap, in eV", "methods_and_checks": ["DFT in VASP at 0 K, in small ordered cells, from structures that the learned potential PET-MAD proposed. Each functional has its own relaxations, but for the hybrids and any G₀W₀, which are on the r²SCAN+rVV10 structures. Of the checks against measurements that bear on such cells, HSE06 passed 1 and missed none, as the members' records say. A doped cell is one arrangement in one shape of cell, either of which can decide the sign of a change."], "members": [{"member": "Al", "note": "Its own record lists a doubt.", "r²SCAN+rVV10": 2.34, "PBEsol": 2.01, "LDA": 1.94, "HSE06": 3.54, "dielectric-dependent hybrid": 3.33}, {"member": "Ga", "note": "Its own record lists a doubt.", "r²SCAN+rVV10": 2.37, "PBEsol": 2.04, "LDA": 1.96, "HSE06": 3.56, "dielectric-dependent hybrid": 3.33}, {"member": "In", "note": "Its own record lists a doubt.", "r²SCAN+rVV10": 2.19, "PBEsol": 1.86, "LDA": 1.77, "HSE06": 3.37, "dielectric-dependent hybrid": 3.09}, {"member": "La", "note": "Its own record lists a doubt.", "r²SCAN+rVV10": 2.54, "PBEsol": 2.2, "LDA": 2.1, "HSE06": 3.72, "dielectric-dependent hybrid": 3.55}, {"member": "Sc", "note": "Its own record lists a doubt.", "r²SCAN+rVV10": 2.12, "PBEsol": 1.78, "LDA": 1.73, "HSE06": 3.32, "dielectric-dependent hybrid": 2.99}, {"member": "Y", "note": "The rutile cell ends in another form in the LDA than in r²SCAN+rVV10 and PBEsol, so their values are for different structures, in which some distances differ by about 3.2 Å or more, even at one volume. Its own record lists a doubt.", "r²SCAN+rVV10": 2.41, "PBEsol": 2.07, "LDA": 1.77, "HSE06": 3.6, "dielectric-dependent hybrid": 3.4}], "agreement": {"margin": 0.02, "all methods": {"on_each_member's_sign": {"agree": 6, "disagree": 0}, "on_each_pair's_order": {"agree": 11, "disagree": 2, "too_close_to_tell": 2}}, "PBEsol against r²SCAN+rVV10": {"on_each_member's_sign": {"agree": 6, "disagree": 0}, "on_each_pair's_order": {"agree": 15, "disagree": 0}, "mean_difference": -0.335, "mean_absolute_difference_as_percent_of_the_mean_size": 14.4, "mean_absolute_difference_in_changes_between_members_as_percent_of_their_mean_size": 3.2}, "LDA against r²SCAN+rVV10": {"on_each_member's_sign": {"agree": 6, "disagree": 0}, "on_each_pair's_order": {"agree": 11, "disagree": 2, "too_close_to_tell": 2}, "mean_difference": -0.45, "mean_absolute_difference_as_percent_of_the_mean_size": 19.3, "mean_absolute_difference_in_changes_between_members_as_percent_of_their_mean_size": 49.5}, "HSE06 against r²SCAN+rVV10": {"on_each_member's_sign": {"agree": 6, "disagree": 0}, "on_each_pair's_order": {"agree": 14, "disagree": 0, "too_close_to_tell": 1}, "mean_difference": 1.19, "mean_absolute_difference_as_percent_of_the_mean_size": 51.1, "mean_absolute_difference_in_changes_between_members_as_percent_of_their_mean_size": 5.7}, "dielectric-dependent hybrid against r²SCAN+rVV10": {"on_each_member's_sign": {"agree": 6, "disagree": 0}, "on_each_pair's_order": {"agree": 14, "disagree": 0, "too_close_to_tell": 1}, "mean_difference": 0.953, "mean_absolute_difference_as_percent_of_the_mean_size": 40.9, "mean_absolute_difference_in_changes_between_members_as_percent_of_their_mean_size": 35.8}}}]}